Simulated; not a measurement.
{"formula": "Ag4Au4In", "space_group": "I4/mmm", "property": "electric field gradients and quadrupole couplings", "method": {"name": "r²SCAN", "program": "dft", "known_error": "These runs use's own PAW data, which differ from the ground state's."}, "notes": ["The gradients are for atoms at rest. Vzz is the tensor's principal value of largest size. A coupling is the size of eQVzz/h, for the isotope's tabulated quadrupole moment Q (Stone, IAEA, INDC(NDS)-0833, 2021).", "Spin–orbit coupling is left out, which can move the gradients at and beside Au and In. In our tests it moved some heavy elements' by next to nothing, and Bi's in Bi₂Se₃ by over half."], "caution": "Some of these results are doubtful; see the notes after them.", "values": {"sites": {"Ag": {"Vzz_1e21_V_per_m2": -2.34, "asymmetry": 0.76}, "Au": {"Vzz_1e21_V_per_m2": -2.24, "asymmetry": 0.31, "Vzz_axis": "along c", "isotope": "197Au", "quadrupole_coupling_size_MHz": 29.6, "highest_NQR_line_MHz": 15.0}, "In": {"Vzz_1e21_V_per_m2": 3.4, "asymmetry": 0.0, "isotope": "115In", "quadrupole_coupling_size_MHz": 63.5, "highest_NQR_line_MHz": 10.6}}}, "structure": {"cell": {"a": 8.701, "c": 4.233}, "sites": [["Ag", "8h", 0.3323, 0.3323, 0], ["Au", "8i", 0.3321, 0, 0], ["In", "2a", 0, 0, 0]], "relaxed_in": "r²SCAN", "starting_structure": "a calculated one from the Alexandria database"}, "ground_state": {"method": "r²SCAN", "program": "dft", "energy_above_hull_meV_per_atom": 28, "magnetic_order": "none"}, "notes_on_the_results": {"notes": ["At Au, a coarser mesh of k-points changes the gradient by 10%.", "By Löwdin's projections in the DFT code, Au's d orbitals hold 9.77 electrons, and dxy + dx²−y² − (dxz + dyz)/2 − dz² is −0.01, with z along the axis of Vzz. These counts move charge from anions to cations, so they compare only between sites with like neighbours, and to about 0.03 electron. A positive imbalance makes Vzz more positive, but uneven p orbitals, which aren't counted, often outweigh it.", "The gradient at Au is less sure than the known error says. Those of linear gold(I) were 11 to 38% too small, and those of square-planar gold(III) up to 1.9 mm/s off, most of all where the measured one is near zero.", "At Ag and In, a coarser mesh of k-points may change the gradient by up to a quarter, or by 0.04 × 10²¹ V/m² where it is small.", "The remaining notes are on the crystal's structure and ground state.", "Another structure of this formula, one from Alexandria in space group I4/mmm too but with its atoms arranged differently, lies 7 meV per atom below the crystal."]}, "run_times": {"this_property": ["r²SCAN single point with electric field gradients (9 atoms, 2,560 k-points): 2.4 min on 4 vCPUs (Intel Xeon).", "r²SCAN single point with electric field gradients on a coarser k-mesh as a check (9 atoms, 1,215 k-points): 68 s on 4 vCPUs (Intel Xeon).", "r²SCAN single point (9 atoms, 648 k-points): 25 s on 4 vCPUs (AMD EPYC).", "Together these used 16 vCPU-minutes."]}}